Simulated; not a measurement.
{"film": "amorphous ZnSnO₃", "guest": "La", "method": "Plane-wave PAW DFT in our DFT code, at Γ, in fixed periodic cells with one added atom of the guest. Many starts were proposed by a learned potential, and r²SCAN found every structure here, with a cutoff of 330 eV, coarse grids and a held total spin. Energies are single points at those structures, with a free spin and the program's search for lower electronic states, in r²SCAN, r²SCAN+rVV10 and PBEsol at 570 eV, and in HSE06 and DD-PBE0 at 510 eV. (The cutoffs are smooth, and the program's warnings quote their upper ends, 10% higher.) Another method may prefer another site, spin or path than r²SCAN's. DD-PBE0 is PBE0 with 1/ε∞ of exact exchange, here 0.24. A full shell with a wide gap was tested for a magnetic state only in r²SCAN. There is no spin–orbit coupling, and no thermal or zero-point term. A cell's highest filled and lowest empty Kohn–Sham levels are given where they lie at the guest, shifted for its images, which can put them outside the gap.", "cells": "The film is modelled by 6 periodic cells, with no surface, which were chosen from 8 for a low energy and a wide gap. First the learned potential PET-MAD-S 1.6 quenched them from the melt at a median rate of about 60 K/ps, with springs to keep hot anions from pairing. r²SCAN, in an earlier build of our DFT code, then aged each by keeping whichever of over 100 local disturbances lowered it, and r²SCAN+rVV10 relaxed it to zero stress. This record uses 2 of them.", "check_against_measurements": "We found no measured energy of solution or charge level to check these against. Ten ions' bonds in silica, two silicate glasses and As₂Se₃ were a mean of 3.7% from those in X-ray absorption, and mostly too long, which missed our mark of 3%. The measured ions have compensating charges nearby, which these lack, and six are in a glass of another composition.", "known_errors": "Cells scatter by a median 0.14 eV, and in 10 trials another seed's first search moved the stablest energy by a mean of 0.15 eV (each about 6% of a typical one), and at worst by 0.65 eV. In cells four times as large, 9 energies at charge +1 moved by a mean of 0.02 eV (about 1%), 16 at +2 by 0.10 eV (2%), and 10 at higher charges by 0.25 eV (5%), and at worst by 0.53 eV. About a tenth of charged sites have a potential that is centred away from the guest, and can be further off. VASP's r²SCAN, at the same structures, differed from 21 energies of solution by a mean of 0.04 eV (1.5%). A search twice as hard found a site over 0.1 eV lower for 16 of 81 charges, and ended that much higher for 3. Real films have rarer and deeper sites, and other defects, than a few small cells do, and their density may differ.", "film_alone": {"atoms_in_a_cell": {"O": 63, "Sn": 21, "Zn": 21}, "density_g_per_cm3": 6.42, "r²SCAN_permittivity_at_Γ_as_a_median_of_three_cells": {"static": 15.03, "optical": 4.12}, "gap_at_Γ_eV": {"r²SCAN": 1.27, "r²SCAN+rVV10": 1.23, "PBEsol": 0.72, "HSE06": 2.41, "DD-PBE0": 3.04}}, "definitions": "An energy of solution is that of moving one atom from its own crystal (fcc La, relaxed in each semilocal method on a dense mesh), or from the vacuum, to the lowest site found in a cell. Any electrons go to or from the middle of that method's gap. A real contact sets another Fermi level, and each eV higher adds the charge × 1 eV, so a negative energy needn't mean that the metal dissolves. A charge is the whole cell's, and needn't be the guest's oxidation state. Its images are corrected by Kumagai and Oba's scheme. Charges from 0 to +3 were tried. A learned potential relaxed over 100 starts in a cell, in its voids and its bonds, and at each charge r²SCAN relaxed the lowest few and some others. In cell 1 r²SCAN also started from low sites found there for Rh. In cell 2 r²SCAN also started from low sites found there for Rh. The guest replaces no atom, so a slow reaction with the film could end lower. A charge has values only if r²SCAN leaves no loose electron, hole or spin in the film in at least half of the cells, though the film's own bonds may take up or give a pair of electrons. A level under 0 or over the gap lies in a band. Two of the film's atoms count as bonded up to 0.33 Å over their covalent radii's sum, unless both are Si, Ge, B or P and they share two or more N, O or C neighbours. A bond is listed as broken or made only if their distance also changes by over 0.5 Å, and a metal's contacts with metals, Si or Ge aren't listed.", "stablest_charge_at_mid-gap": {"r²SCAN": "+3", "r²SCAN+rVV10": "+3", "PBEsol": "+3", "HSE06": "+3", "DD-PBE0": "+3"}, "its_mean_energy_of_solution_eV": {"from_its_crystal": {"r²SCAN": -8.0, "r²SCAN+rVV10": -8.36, "PBEsol": -8.12}, "from_the_free_atom": {"r²SCAN": -11.93, "r²SCAN+rVV10": -12.58, "PBEsol": -12.87, "HSE06": -12.57, "DD-PBE0": -12.64}}, "references'_moments_μB": {"the_free_atom": {"r²SCAN": 3.0, "r²SCAN+rVV10": 3.0, "PBEsol": 1.0, "HSE06": 1.0, "DD-PBE0": 1.0}}, "methods_agree_on": {"the_sign_from_its_crystal": true, "the_sign_from_the_free_atom": true}, "by_charge": {"+3": {"mean_from_its_crystal_eV": {"r²SCAN": -8.0, "r²SCAN+rVV10": -8.36, "PBEsol": -8.12}, "mean_from_the_free_atom_eV": {"r²SCAN": -11.93, "r²SCAN+rVV10": -12.58, "PBEsol": -12.87, "HSE06": -12.57, "DD-PBE0": -12.64}, "r²SCAN_lowest_sites": {"cell 1": {"from_its_crystal_eV": -7.72, "charge_correction_in_that_eV": 0.91, "film's_bonds_changed": {"broken": {"Zn–O": 4, "Sn–O": 2}, "made": {"Sn–O": 3, "Zn–O": 5}}, "neighbours_Å": "O 2.21, O 2.40, O 2.44, O 2.46, O 2.53, O 2.54, O 2.75, O 3.05", "guest's_Bader_charge_e": 2.19, "cell's_moment_μB": 0, "atoms_within_3.6_Å_of_the_guest_xyz": "O -1.02 1.69 -0.99; O -1.48 -1.86 -0.29; O -0.45 -0.60 2.32; O 2.20 0.16 1.10; O 1.27 -1.85 -1.16; O 1.72 1.19 -1.44; O -0.70 2.04 1.70; O -0.69 -0.74 -2.88; Sn -0.52 -2.58 -1.94; Zn 0.32 2.34 -2.28; Zn 2.41 -0.47 -2.22; Sn 1.62 -0.38 2.98; Sn 3.05 1.82 -0.07; Zn -0.90 -3.33 0.91; O 1.03 -3.01 1.62; Sn -1.69 0.86 3.04"}, "cell 2": {"from_its_crystal_eV": -8.28, "charge_correction_in_that_eV": 1.06, "film's_bonds_changed": {"broken": {"Zn–O": 1}, "made": {"Zn–O": 1}}, "neighbours_Å": "O 2.40, O 2.46, O 2.47, O 2.49, O 2.56, O 2.58, O 2.58, O 2.69, O 2.69", "guest's_Bader_charge_e": 2.17, "cell's_moment_μB": 0, "atoms_within_3.6_Å_of_the_guest_xyz": "O -1.21 -2.01 -0.52; O -0.12 2.46 -0.09; O 0.93 -1.55 1.69; O -2.05 -0.39 1.35; O 2.41 0.79 -0.34; O 0.85 1.17 2.13; O 0.74 1.00 -2.25; O -2.22 0.54 -1.42; O 1.67 -1.77 -1.16; Zn -0.98 -1.75 2.45; Sn -2.98 -1.12 -0.42; Zn -0.05 -2.51 -2.00; Sn 1.85 2.52 0.87; Sn 2.42 -0.16 -2.26; Zn -1.09 0.30 -3.13; O 0.25 -1.10 -3.35; Sn 2.37 -2.62 0.63; Sn 0.49 2.96 -2.00"}}}}, "charges_with_no_value": {"0": "In r²SCAN an electron lies in the film, away from the guest, in most or all of the cells.", "+1": "In r²SCAN an electron lies in the film, away from the guest, in most or all of the cells.", "+2": "In r²SCAN an electron lies in the film, away from the guest, in most or all of the cells."}, "run_times": ["the guest's starting places, by geometry alone, 2 runs: 11 to 12 s each on 4 vCPUs (AMD EPYC 9755).", "relaxations with a learned potential, and not DFT, 16 runs (106 atoms): 3 to 26 s each on one shared H100.", "relaxations at each charge, in r²SCAN at the searches' cutoff, in our DFT code, 2 runs (106 atoms): 53 to 63 s each on one H100.", "relaxations at each charge, in r²SCAN at the searches' cutoff, in our DFT code, 3 runs (106 atoms): 2 to 194 s each on 4 vCPUs (AMD EPYC 9755).", "single points in r²SCAN, then r²SCAN+rVV10, then PBEsol, with the search for lower states, in our DFT code, 4 runs (105 to 106 atoms): 123 to 184 s each on 8 vCPUs (AMD EPYC, AMD EPYC 9755).", "single points in HSE06, then DD-PBE0, with the search for lower states, in our DFT code, 2 runs (105 atoms): 32 to 37 s each on one H200.", "relaxations of the film with the guest taken out, in r²SCAN at the searches' cutoff, in our DFT code, 2 runs (105 atoms): 122 to 125 s each on 4 vCPUs (AMD EPYC 9755).", "single points in r²SCAN, with the search for lower states, in our DFT code (105 atoms): 53 s on 8 vCPUs (AMD EPYC 9755).", "single points in HSE06, then DD-PBE0, with the search for lower states, in our DFT code, 2 runs (106 atoms): 28 to 31 s each on one H100.", "the free atom in r²SCAN, in our DFT code (1 atoms): 119 s on 8 vCPUs (AMD EPYC).", "the free atom in r²SCAN+rVV10, in our DFT code (1 atoms): 150 s on 8 vCPUs (AMD EPYC).", "the free atom in PBEsol, in our DFT code (1 atoms): 238 s on 8 vCPUs (AMD EPYC).", "the free atom in HSE06, in our DFT code (1 atoms): 66 s on 8 vCPUs (AMD EPYC).", "the free atom in DD-PBE0, in our DFT code (1 atoms): 102 s on 8 vCPUs (AMD EPYC).", "the guest's own crystal, relaxed in r²SCAN, in our DFT code (1 atoms): 37 s on 8 vCPUs (AMD EPYC).", "the guest's own crystal, relaxed in r²SCAN+rVV10, in our DFT code (1 atoms): 22 s on 8 vCPUs (AMD EPYC).", "the guest's own crystal, relaxed in PBEsol, in our DFT code (1 atoms): 11 s on 8 vCPUs (AMD EPYC)."]}